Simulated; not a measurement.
{"formula": "SrZn4Ga2", "space_group": "Cmmm", "property": "relaxed structure and formation energy", "method": {"name": "r²SCAN", "program": "dft", "known_error": "On alloys and other crystals with few anions or none in our tests, it missed measured formation enthalpies by 0.05 eV per atom and volumes by 1.5% on average. Its competing phases and elements may have used any of our builds. Put on one zero, their energies agreed within 0.13 meV per atom in nine of ten, but about one magnetic run in fifty ended in another state."}, "notes": ["A learned potential took the relaxation's first steps, and DFT finished it. No distortion of lower symmetry was looked for, except any that an order of spins or orbitals brings, so the crystal may be unstable against one.", "The hull is built from a list of measured and predicted phases of these elements, in the same method. Most of those were relaxed by a learned potential and then loosely by DFT, which in a few left the potential's cell as it was.", "The states at the Fermi level are averaged over about 0.1 eV.", "A label such as Zn1 counts that element's sites, in the structure's order.", "The formation energy is relative to fcc Sr (ferromagnetic in r²SCAN, unlike the real metal; the moments lower that metal by about 8 meV per Sr atom), hcp Zn and α-Ga.", "Our list of phases has no other structure of this formula, so none was compared."], "values": {"formation_energy_eV_per_atom": -0.272, "energy_above_hull_meV_per_atom": 68, "cohesive_energy_eV_per_atom": 2.18, "band_gap_eV": 0.0, "states_at_fermi_level_per_eV_per_atom": 0.27, "unenhanced_sommerfeld_coefficient_mJ_per_K2_per_mol_of_atoms": 0.65, "density_g_per_cm3": 6.31, "volume_Å3_per_atom": 18.37, "magnetic_order": "none", "dimensions_of_bonding": 3, "is_polar": false, "nearest_neighbours_Å": {"Zn–Ga": 2.55, "Sr–Ga": 3.27}, "neighbours": {"Sr": "8 Ga at 3.27 Å and 8 Zn (4 at 3.44 and 4 at 3.47 Å)", "Zn1": "2 Ga at 2.56 Å, 8 Zn (2 at 2.70, 2 at 2.71 and 4 at 3.00 Å) and 2 Sr at 3.47 Å [distorted cuboctahedron]", "Zn2": "2 Ga at 2.55 Å, 8 Zn (2 at 2.71, 2 at 2.74 and 4 at 3.00 Å) and 2 Sr at 3.44 Å [1 more Ga at 3.13 Å]", "Ga": "4 Zn (2 at 2.55 and 2 at 2.56 Å), 1 Ga at 2.60 Å and 4 Sr at 3.27 Å [1 more Zn at 3.13 Å]"}, "lowest_mixture_of_other_formulas": [{"formula": "Sr4Zn51", "space_group": "R-3", "share_of_atoms": 0.449, "formation_energy_eV_per_atom": -0.219, "structure_is_from": "the Materials Project"}, {"formula": "SrZn2Ga2", "space_group": "I4/mmm", "share_of_atoms": 0.333, "formation_energy_eV_per_atom": -0.419, "structure_is_by_analogy": true}, {"formula": "Sr2ZnGa7", "space_group": "P-4m2", "share_of_atoms": 0.218, "formation_energy_eV_per_atom": -0.468, "structure_is_from": "Alexandria"}], "energy_above_that_mixture_meV_per_atom": 68}, "structure": {"cell": {"a": 4.253, "b": 14.259, "c": 4.241}, "sites": [["Sr", "2a", 0, 0, 0], ["Zn", "4i", 0, 0.3081, 0], ["Zn", "4j", 0, 0.1896, 0.5], ["Ga", "4j", 0, 0.4089, 0.5]], "relaxed_in": "r²SCAN", "before_relaxation": {"source": "a calculated one from the Alexandria database", "space_group": "Cmmm", "cell": {"a": 4.307, "b": 14.493, "c": 4.279}, "sites": [["Sr", "2a", 0, 0, 0], ["Zn", "4i", 0, 0.3081, 0], ["Zn", "4j", 0, 0.1884, 0.5], ["Ga", "4j", 0, 0.4097, 0.5]]}}, "notes_on_the_results": {"notes": ["No lower state came from starting with parallel spins."]}, "run_times": {"relaxation_and_ground_state": ["The learned potential PET-MAD, first guess at the structure, which DFT may not use (7 atoms): 14 s on 4 vCPUs (AMD EPYC).", "r²SCAN single point, 5 runs (7 atoms): from 9 s (280 k-points, light settings) to 18 s (672 k-points) on 4 vCPUs (AMD EPYC), summing to 63 s.", "r²SCAN relaxation, 2 runs (7 atoms): 8 s (288 k-points, 5 steps) and 12 s (672 k-points, 4 steps) on 16 vCPUs (AMD EPYC).", "r²SCAN single point with band energies (7 atoms, 336 k-points, bands at 289 k-points): 7 s on 16 vCPUs (AMD EPYC).", "Together these used 12 vCPU-minutes."]}}